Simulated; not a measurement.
{"formula": "YNbIr2Sb2", "space_group": "Pmn2_1", "property": "spin–orbit splittings at the band edges", "method": {"name": "r²SCAN with spin–orbit coupling", "program": "dft", "known_error": "In our tests on 11 semiconductors with no atom heavier than tellurium, r²SCAN's split-off energies were typically 5% under the measured ones (in Carrier and Wei, arXiv:cond-mat/0403409), while its gaps are usually too narrow, and its spin splittings have had only one test against measurement (Sakano et al., arXiv:1205.3005)."}, "notes": ["The bands, and so the gap, were made self-consistent with spin–orbit coupling, with no atom moved.", "Coordinates of k are in the reciprocal axes of the conventional cell."], "caution": "Some of these results are doubtful; see the notes after them.", "structure": {"cell": {"a": 4.496, "b": 9.027, "c": 6.358}, "sites": [["Y", "2a", 0, 0.1243, 0], ["Nb", "2a", 0, 0.6198, 0.0139], ["Ir", "2a", 0, 0.3901, 0.2745], ["Ir", "2a", 0, 0.8498, 0.2322], ["Sb", "2a", 0, 0.1281, 0.4955], ["Sb", "2a", 0, 0.6262, 0.5212]], "relaxed_in": "r²SCAN", "starting_structure": "a calculated one from the Open Quantum Materials Database"}, "values": {"r²SCAN_gap_without_the_coupling_eV": 0.79, "r²SCAN_gap_with_the_coupling_eV": 0.69, "valence_top_at": "Γ", "conduction_bottom_at": "near k = (0.44, 0, 0)", "valence_spin_splitting_meV": 0, "valence_spin_splitting_coefficient_α_eV_Å": "under 0.05", "conduction_spin_splitting_meV": 32}, "ground_state": {"method": "r²SCAN", "program": "dft", "energy_above_hull_meV_per_atom": 0, "magnetic_order": "none"}, "notes_on_the_results": {"notes": ["Without the coupling, the valence edge at Γ has three levels within 321 meV. With it, the second pair of levels there lies 255 meV lower than the first, and the third 460 meV lower. The closest fit to one threefold level has a split-off energy of 254 meV. That doesn't count as a value, since levels so far apart may be unrelated, and fit by chance.", "Without the coupling, the conduction edge isn't a threefold level that lies clear of the other bands, so it gets no split-off energy.", "Spins at the valence edge: the band's two branches lie within 1 meV of each other. Near Γ they have no splitting that is linear in k, or one with a coefficient under 0.05 eV Å. The fit gives about 0.044, which is too small to be resolved here.", "Spins at the conduction edge: the band's two branches lie 32 meV apart. The edge lies 0.087 Å⁻¹ from the zone-boundary point k = (0.5, 0, 0), where time reversal makes them meet, and 55 meV lower than the band there. That is more than the splitting, so the edge has been moved by something else, and no linear coefficient describes it.", "The remaining notes are on the crystal's structure and ground state.", "Without spin–orbit coupling, a narrow gap in r²SCAN of a compound of Sb, Te, Hg or Tl can be too wide as well as too narrow."]}, "run_times": {"this_property": ["r²SCAN+SOC single point with band energies (12 atoms, 60 k-points, with a search for the band edges over many further k-points): 85 s on 16 vCPUs (AMD EPYC)."]}}